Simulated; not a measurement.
{"material": "amorphous SiO₂/largely crystalline HfO₂ with an oxide layer of 50% Dy and 50% V", "family": "dipole layers between amorphous silica and largely crystalline hafnia", "design": {"dopant": "Dy", "codopant": "V", "share": 50}, "added_cations_1e14_per_cm2": {"Dy": 3.63, "V": 3.63}, "method": "Learned potentials made this structure. NEP89 quenched the two films, and PET-MAD relaxed them, and then, with every mass set to 25 u, melted the middle of the stack at 5000 K, held it at 3200 K for 4.5 ps, cooled it to 1400 K in 9 ps and then to 100 K, and relaxed it. r²SCAN in our DFT code at 500 eV (PAW, Γ point, dipole correction) then relaxed it for up to 12 steps, towards 0.12 eV/Å. Atoms tagged 0 stayed where the potentials put them, and those tagged 2 moved as one body. The undoped stacks' and crystalline oxides' values were calculated beforehand in our DFT code, with the same PAW files. A threshold shift is the vacuum step of a blank, which is the same stack with a layer of HfO₂, less this stack's. The learned potential is poor for open 4f shells, so it melted Y in place of Dy, and only the DFT relaxation tells the two apart. There Dy is trivalent, with its 4f electrons held in the core, so their levels are left out of the gap.", "check_against_measurements": "This method missed its check: for six elements, differences between mean shifts were 0.32 V off, where 0.25 was allowed and predicting no change gives 0.44. That supports a large change's direction, and not its size. The other quantities are unchecked. Measured with Dy alone, in other stacks: about −0.25 V from a 1 nm cap, of which an unknown share reached the interface (Van Elshocht et al., Journal of Vacuum Science and Technology B 27, 209, 2009). No measured shift was compared for V.", "limits": "There is no silicon channel, gate metal or fixed charge, and the layer was put at the interface by hand. The potentials have no explicit long-range electrostatics. PET-MAD's energies favour large dipoles more than r²SCAN's do, so it probably exaggerates differences between layers. The slab's free faces can set its gap. The melt's height is fixed by an assumed volume for each oxide, which the added thickness mostly repeats.", "note": "This is one small glass. Its step scatters from glass to glass by 0.6 to 1.2 V, depending on the layer, so only the mean of many is a prediction. A state's shares are as our DFT code divides it among the atoms, and another division would give other shares.", "caution": "Some of these results are doubtful; see the notes after them.", "zero_of_the_shifts": "The blank only adds HfO₂ to HfO₂, which should shift nothing, yet its vacuum step lies 0.26 ± 0.05 V from that of the stack with no layer, for an unknown cause. So the zero of these shifts is unsure by about that much, and those from the blank were mostly more negative than the measured ones.", "threshold_shift_of_all_cells_V": {"mean": -0.297, "standard_error": 0.083, "cells": 126, "mean_from_the_stack_with_no_layer": -0.037}, "r2SCAN": {"vacuum_step_hafnia_less_silica_eV": -1.986, "slab_gap_eV": 2.632, "highest_filled_state_shares": {"O": 0.95, "Si": 0.0, "Hf": 0.05, "V": 0.0, "Dy": 0.0}, "lowest_empty_state_shares": {"O": 0.25, "Si": 0.0, "Hf": 0.02, "V": 0.72, "Dy": 0.0}, "threshold_shift_V": 0.306, "largest_force_left_eV_per_angstrom": 0.491, "dopants": {"Dy": {"effective_coordination_number": 5.31, "oxygen_bond_angstrom": 2.266, "share_of_its_oxygens_on_Si": 0.23, "share_of_its_oxygens_on_Hf": 0.68}, "V": {"effective_coordination_number": 3.78, "oxygen_bond_angstrom": 1.715, "share_of_its_oxygens_on_Si": 0.25, "share_of_its_oxygens_on_Hf": 0.44}}, "Si_O_Si_bridges": 43, "oxygens_on_one_Si": 10, "O_O_bonds": 0}, "structure_from_the_learned_potentials": {"cell_angstrom": [10.5, 10.5, 30.0], "elements": "O O Si O O Si O Si Si O O O Si O O O O O O O O O O Si O O O O O Si Si O Si Si O O O O Si O O O O Si Si O Si Si Si O O Si Si O Si O O O Si O O O Si O Si O O Si O O O Si O O Hf O O O Hf O Hf O O O O O O Hf O O Hf O O O O O Hf O Hf O Hf O Hf O Hf Hf O Hf Hf Hf O Hf O O Hf O O Hf O Hf O Hf O O O O O O O O Hf Hf O Hf O O O O Hf O Hf O O O O O O O O V O Dy Dy V O O O V O O V Dy O O O Dy O O", "tags": "101110010000011110111100011001100101111000100010100000101101001000011010121221211211122112111121122211222212222121212122112212211112111222211212111111111111111111111111", "positions_angstrom": [[6.96, 8.303, 11.644], [4.267, 9.809, 8.937], [1.596, 3.962, 11.1], [7.836, 6.226, 15.277], [1.441, 3.788, 14.404], [1.011, 0.326, 6.89], [6.202, 9.382, 7.017], [7.653, 1.489, 13.37], [4.406, 6.244, 7.358], [1.91, 1.123, 5.788], [3.037, 5.492, 7.749], [6.726, 3.792, 5.329], [10.164, 8.204, 6.777], [1.305, 6.644, 9.836], [8.425, 8.491, 13.858], [1.211, 2.49, 11.62], [8.552, 4.276, 11.083], [7.624, 4.59, 7.747], [2.205, 8.98, 10.356], [6.92, 0.04, 13.271], [0.392, 4.928, 11.558], [2.884, 0.874, 10.609], [8.337, 10.475, 8.007], [10.288, 6.881, 9.318], [7.386, 8.302, 9.056], [1.893, 3.944, 9.511], [9.235, 9.383, 11.122], [5.408, 3.419, 7.611], [9.9, 5.67, 8.313], [2.12, 1.21, 12.055], [6.999, 8.951, 13.134], [10.489, 1.35, 7.595], [3.357, 1.663, 6.315], [2.319, 7.465, 10.749], [8.288, 2.269, 6.675], [9.044, 6.324, 12.82], [3.762, 6.788, 11.079], [1.802, 7.197, 12.335], [8.159, 8.338, 10.527], [9.252, 4.658, 5.825], [2.946, 2.609, 7.596], [0.332, 9.541, 6.164], [3.045, 1.726, 13.322], [2.288, 4.052, 7.924], [7.985, 3.82, 6.357], [8.599, 2.178, 9.311], [7.834, 2.948, 10.544], [4.647, 9.438, 7.396], [2.798, 10.213, 9.487], [0.233, 6.815, 6.142], [1.908, 10.267, 8.114], [6.268, 4.406, 8.6], [8.918, 1.454, 7.914], [4.84, 5.424, 5.993], [8.865, 6.937, 14.319], [10.433, 8.205, 8.391], [2.833, 2.108, 18.742], [6.44, 3.592, 9.971], [7.622, 9.087, 7.67], [9.115, 6.991, 10.396], [4.16, 0.255, 6.543], [5.475, 5.844, 8.567], [9.459, 4.842, 12.277], [4.175, 7.852, 7.149], [10.364, 5.351, 6.78], [8.543, 8.26, 6.618], [1.026, 4.237, 6.923], [3.126, 6.079, 12.455], [5.728, 8.31, 13.907], [4.233, 2.712, 5.399], [7.607, 1.996, 11.823], [5.255, 3.833, 6.014], [5.87, 4.218, 20.964], [6.626, 0.697, 24.611], [6.642, 2.314, 20.545], [6.629, 4.197, 24.621], [1.375, 0.695, 24.611], [7.884, 0.446, 20.559], [2.67, 9.438, 24.242], [5.188, 6.276, 18.801], [6.478, 6.103, 20.475], [9.396, 2.445, 22.852], [5.4, 0.6, 21.012], [6.31, 1.196, 16.769], [6.728, 2.494, 14.346], [9.067, 7.697, 24.663], [6.674, 5.944, 22.659], [0.454, 6.462, 16.673], [7.928, 5.794, 19.049], [6.671, 9.447, 22.654], [1.49, 5.827, 20.557], [2.904, 9.546, 18.767], [5.344, 2.313, 19.055], [5.367, 7.769, 21.004], [6.675, 2.454, 22.657], [2.698, 4.354, 19.959], [10.087, 2.924, 15.093], [1.423, 5.941, 22.659], [2.673, 2.441, 24.245], [6.627, 7.698, 24.612], [6.683, 9.299, 20.523], [9.347, 7.358, 17.357], [7.922, 9.444, 24.237], [4.143, 9.44, 22.852], [0.009, 0.695, 23.137], [7.923, 2.443, 24.241], [10.414, 7.197, 14.823], [7.923, 5.944, 24.244], [2.671, 5.939, 24.247], [0.008, 7.694, 23.138], [3.816, 7.691, 24.669], [4.063, 0.673, 19.357], [3.821, 4.19, 24.671], [1.124, 1.592, 15.511], [5.257, 7.692, 23.141], [0.258, 7.664, 21.032], [4.145, 5.942, 22.858], [9.467, 0.869, 19.391], [1.374, 7.691, 24.614], [0.012, 4.194, 23.142], [0.252, 2.354, 18.905], [1.554, 9.379, 20.46], [9.067, 0.692, 24.662], [9.394, 9.445, 22.846], [2.689, 0.631, 20.815], [3.815, 0.686, 24.664], [1.425, 2.451, 22.658], [7.609, 8.677, 18.721], [0.274, 4.147, 20.988], [0.236, 0.766, 21.003], [3.703, 7.69, 18.367], [5.262, 4.194, 23.145], [2.648, 7.475, 20.127], [1.608, 2.482, 20.396], [8.244, 2.671, 19.494], [4.147, 2.444, 22.858], [1.421, 9.442, 22.655], [9.07, 4.192, 24.665], [5.256, 0.692, 23.139], [7.937, 7.642, 20.892], [9.357, 7.628, 19.414], [1.378, 4.194, 24.62], [5.546, 9.821, 18.675], [9.395, 5.944, 22.855], [3.471, 3.018, 16.066], [0.236, 6.029, 18.965], [1.247, 10.485, 12.572], [8.48, 2.956, 16.514], [9.376, 3.959, 13.602], [4.359, 7.694, 14.8], [2.337, 6.777, 17.323], [0.052, 8.853, 12.747], [7.038, 6.867, 17.144], [7.058, 10.102, 17.465], [7.04, 9.056, 16.236], [9.074, 1.388, 14.12], [3.854, 6.208, 13.872], [6.823, 2.702, 16.096], [2.843, 4.566, 11.993], [4.844, 7.474, 16.474], [2.417, 2.501, 14.847], [9.498, 4.147, 18.558], [3.141, 8.699, 14.764], [10.474, 4.569, 16.562], [8.6, 0.299, 17.615], [4.053, 3.808, 18.11], [6.003, 4.01, 16.761], [10.422, 9.436, 19.222]]}, "structure_after_r2SCAN": {"cell_angstrom": [10.5, 10.5, 30.0], "elements": "O O Si O O Si O Si Si O O O Si O O O O O O O O O O Si O O O O O Si Si O Si Si O O O O Si O O O O Si Si O Si Si Si O O Si Si O Si O O O Si O O O Si O Si O O Si O O O Si O O Hf O O O Hf O Hf O O O O O O Hf O O Hf O O O O O Hf O Hf O Hf O Hf O Hf Hf O Hf Hf Hf O Hf O O Hf O O Hf O Hf O Hf O O O O O O O O Hf Hf O Hf O O O O Hf O Hf O O O O O O O O V O Dy Dy V O O O V O O V Dy O O O Dy O O", "tags": "101110010000011110111100011001100101111000100010100000101101001000011010121221211211122112111121122211222212222121212122112212211112111222211212111111111111111111111111", "positions_angstrom": [[6.876, 7.94, 11.598], [4.267, 9.809, 8.937], [1.566, 3.946, 11.075], [7.633, 5.714, 15.082], [1.464, 3.445, 14.533], [1.011, 0.326, 6.89], [6.202, 9.382, 7.017], [7.564, 1.02, 13.144], [4.406, 6.244, 7.358], [1.91, 1.123, 5.788], [3.037, 5.492, 7.749], [6.726, 3.792, 5.329], [10.164, 8.204, 6.777], [1.284, 6.662, 9.888], [8.25, 8.117, 13.883], [1.299, 2.458, 11.62], [8.367, 4.039, 11.17], [7.624, 4.59, 7.747], [2.153, 9.034, 10.341], [6.746, -0.371, 13.151], [0.236, 4.77, 11.398], [2.997, 0.897, 10.553], [8.337, 10.475, 8.007], [10.288, 6.881, 9.318], [7.386, 8.302, 9.056], [1.93, 3.939, 9.51], [8.959, 9.437, 11.186], [5.408, 3.419, 7.611], [9.9, 5.67, 8.313], [2.232, 1.184, 11.978], [6.835, 8.526, 13.101], [10.489, 1.35, 7.595], [3.357, 1.663, 6.315], [2.156, 7.567, 10.874], [8.288, 2.269, 6.675], [8.914, 5.975, 12.79], [3.594, 6.92, 11.304], [1.528, 7.273, 12.407], [8.08, 8.245, 10.535], [9.252, 4.658, 5.825], [2.946, 2.609, 7.596], [0.332, 9.541, 6.164], [3.192, 1.617, 13.259], [2.288, 4.052, 7.924], [7.985, 3.82, 6.357], [8.599, 2.178, 9.311], [7.683, 2.774, 10.512], [4.647, 9.438, 7.396], [2.805, 10.213, 9.468], [0.233, 6.815, 6.142], [1.908, 10.267, 8.114], [6.268, 4.406, 8.6], [8.918, 1.454, 7.914], [4.84, 5.424, 5.993], [8.724, 6.542, 14.28], [10.433, 8.205, 8.391], [2.694, 1.286, 18.664], [6.344, 3.504, 9.931], [7.622, 9.087, 7.67], [9.136, 7.006, 10.411], [4.16, 0.255, 6.543], [5.475, 5.844, 8.567], [9.401, 4.555, 12.251], [4.175, 7.852, 7.149], [10.364, 5.351, 6.78], [8.543, 8.26, 6.618], [1.026, 4.237, 6.923], [2.831, 6.164, 12.568], [5.549, 7.897, 13.846], [4.233, 2.712, 5.399], [7.413, 1.675, 11.673], [5.255, 3.833, 6.014], [5.613, 3.236, 20.758], [6.348, -0.274, 24.456], [6.454, 1.326, 20.396], [6.352, 3.225, 24.466], [1.097, -0.276, 24.457], [7.644, -0.513, 20.388], [2.393, 8.466, 24.088], [4.923, 5.227, 18.699], [6.244, 5.142, 20.34], [9.119, 1.473, 22.697], [5.145, -0.357, 20.863], [6.255, 0.404, 16.57], [6.835, 1.981, 14.282], [8.79, 6.725, 24.509], [6.397, 4.972, 22.505], [0.248, 5.693, 16.608], [7.739, 4.845, 18.99], [6.393, 8.475, 22.499], [1.275, 4.912, 20.432], [2.661, 8.634, 18.678], [5.231, 1.299, 18.869], [5.099, 6.817, 20.816], [6.398, 1.482, 22.503], [2.512, 3.435, 19.952], [10.082, 2.417, 14.952], [1.145, 4.97, 22.505], [2.395, 1.469, 24.091], [6.349, 6.726, 24.458], [6.416, 8.357, 20.368], [9.064, 6.422, 17.298], [7.645, 8.472, 24.083], [3.865, 8.468, 22.697], [-0.269, -0.277, 22.983], [7.646, 1.471, 24.087], [10.218, 6.642, 14.934], [7.646, 4.972, 24.09], [2.394, 4.967, 24.092], [-0.27, 6.722, 22.984], [3.539, 6.719, 24.515], [3.817, -0.237, 19.212], [3.543, 3.218, 24.517], [1.118, 1.088, 15.243], [4.98, 6.72, 22.987], [0.002, 6.708, 20.904], [3.868, 4.97, 22.704], [9.257, -0.068, 19.252], [1.097, 6.719, 24.46], [-0.266, 3.223, 22.987], [0.08, 1.38, 18.751], [1.307, 8.448, 20.33], [8.79, -0.28, 24.508], [9.117, 8.474, 22.692], [2.437, -0.281, 20.678], [3.538, -0.286, 24.51], [1.148, 1.479, 22.504], [7.328, 7.722, 18.601], [0.006, 3.21, 20.793], [-0.016, -0.21, 20.869], [3.526, 6.809, 18.318], [4.984, 3.222, 22.991], [2.419, 6.559, 20.054], [1.402, 1.567, 20.261], [8.076, 1.735, 19.39], [3.87, 1.472, 22.704], [1.144, 8.47, 22.501], [8.793, 3.22, 24.511], [4.979, -0.28, 22.985], [7.672, 6.714, 20.795], [9.088, 6.69, 19.322], [1.101, 3.222, 24.465], [5.304, 8.925, 18.495], [9.118, 4.972, 22.701], [3.483, 2.47, 16.106], [0.054, 5.143, 18.824], [1.349, 10.465, 12.467], [8.532, 1.973, 16.385], [9.47, 3.533, 13.495], [4.296, 7.427, 14.976], [2.136, 6.027, 17.247], [-0.357, 9.406, 12.926], [6.852, 5.873, 17.009], [6.828, 9.224, 17.345], [6.796, 8.208, 16.114], [9.09, 0.754, 13.703], [3.42, 6.179, 14.054], [6.851, 1.922, 16.039], [2.667, 4.649, 12.057], [4.728, 6.717, 16.518], [2.449, 2.123, 14.817], [9.357, 3.234, 18.508], [3.334, 8.661, 15.27], [10.236, 3.795, 16.472], [8.414, -0.683, 17.492], [4.053, 2.998, 18.211], [6.172, 3.276, 16.798], [10.191, 8.48, 19.09]]}, "notes_on_the_results": {"known_limit": "Where our DFT code holds a lanthanide's 4f shell in the core, it uses pslibrary's PAW files with an added f projector. That projector was set by agreement with VASP, so a repeat in VASP isn't wholly independent. "}, "run_times": ["melt and quench of 2 cells with the learned potential PET-MAD, 64 runs (168 atoms): 2,543 to 5,725 s each on 4 vCPUs (AMD EPYC, Intel Xeon).", "r²SCAN relaxation in our DFT code, 128 runs (168 atoms): 115 to 1,198 s each on 16 vCPUs (AMD EPYC, Intel Xeon).", "HSE06 single point in our DFT code, 4 runs (168 atoms): 693 to 1,513 s each on 16 vCPUs (AMD EPYC, Intel Xeon)."]}